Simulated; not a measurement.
{"formula": "Tl2CeBr5", "space_group": "Pnma", "property": "core-level binding energy in X-ray photoemission", "of": {"line": "Tl 4f7/2"}, "method": {"name": "r²SCAN+U (U = 1 eV on Ce) without the valence electrons' spin–orbit coupling, with a core electron taken out of one atom in a supercell of 64 atoms, and the valence electrons relaxed (ΔSCF)", "program": "dft", "known_error": "We have set no line with a U against a measurement. Without one, r²SCAN's own energies in crystals with a gap were usually too high, by up to 1.3 eV for a 1s line and 3.8 for others."}, "notes": ["The spins were started in the crystal's ferromagnetic order.", "Counted from the valence band's top, an energy tells as much of that top as of the atom's charge, and a spectrum that is counted from the Fermi level would lie higher.", "The energies are the calculation's own, with no measured line to set their scale. In the supercell, the DFT code's search for a lower state of the electrons was off. Satellites, vibrations and surfaces are left out.", "The remaining notes are on the crystal's structure and ground state.", "In our tests on UO₂, CeO₂ and CeF₃, the gap in r²SCAN+U was about 1 to 3 eV too narrow (against the measured gaps in Chen and Kaltsoyannis, J. Phys. Chem. C 126, 11426, 2022; Lukens et al., Chemical Science, 2023; and Itoh et al., Journal of Luminescence, 2009).", "r²SCAN+U can choose the wrong magnetic order, or give one to a crystal that really has none."], "caution": "The crystal's structure or ground state is in some doubt; see the notes after the results.", "values": {"binding_energy_from_the_valence_band_top_eV": 117.63, "counted_from": "the valence band's top"}, "structure": {"cell": {"a": 13.401, "b": 9.298, "c": 8.525}, "sites": [["Tl", "8d", 0.1704, 0.0071, 0.0609], ["Ce", "4c", 0.0057, 0.25, 0.5749], ["Br", "4c", 0.0052, 0.25, 0.9298], ["Br", "4c", 0.1876, 0.25, 0.381], ["Br", "4c", 0.2912, 0.25, 0.8412], ["Br", "8d", 0.0746, 0.5453, 0.6723]], "relaxed_in": "r²SCAN+U (U = 1 eV on Ce)", "starting_structure": "a calculated one from the Alexandria database"}, "ground_state": {"method": "r²SCAN+U", "program": "dft", "energy_above_hull_meV_per_atom": 0, "magnetic_order": "ferromagnetic", "kind_of_order_is_decided_in_this_method": false}, "notes_on_the_results": {"notes": ["The hole leaves the supercell charged. The DFT code adds 0.33 eV for its periodic images, with the electrons' permittivity of 4.6 to 4.9 that it gives in PBEsol+U.", "The remaining notes are on the crystal's structure and ground state.", "The magnetic order is undecided, since the lowest states are too close to rank with confidence.", "The gap depends on the order: in r²SCAN+U and on the same k-points, another state, with opposed spins and no net moment, has a gap that is 0.07 eV wider."]}, "run_times": {"this_property": ["r²SCAN+U single point (32 atoms, 8 k-points, spin-polarised): 2.9 min on 4 vCPUs (Intel Xeon).", "PBEsol+U DFPT permittivity and Born charges with their ground state (32 atoms, 24 k-points, 144-point k-mesh for the field's response in a reduced basis, spin-polarised): 15 min on 32 vCPUs (Intel Xeon).", "pydefect, image-charge correction: 2 s on 4 vCPUs (AMD EPYC).", "r²SCAN+U ΔSCF core-level binding energy from a ground state and a core-hole run (64 atoms, 4 k-points, spin-polarised): 20 min on 16 vCPUs (Intel Xeon).", "r²SCAN single point (32 atoms, 8 k-points, spin-polarised): 2.6 min on 4 vCPUs (Intel Xeon).", "r²SCAN ΔSCF core-level binding energy from a ground state and a core-hole run, with its SCF unconverged (64 atoms, 4 k-points, spin-polarised): 17 min on 16 vCPUs (Intel Xeon).", "Together these used 19 vCPU-hours."]}}